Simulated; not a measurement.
{"kind": "a ferroelectric domain wall's energy and its barrier to moving", "material": "Zr₀.₇₅Hf₀.₂₅O₂ (ordered, with one Hf in each 12-atom cell)", "phase": "the polar orthorhombic phase (Pca2₁), with its long axis a, its polar and spacer layers of oxygen stacked along b, and its polar axis c. Its non-polar parent is taken as the cubic fluorite", "condition": "on its own relaxed lattice", "wall": "180° wall on (110), with the tetragonal pattern kept and the polar layers shifted by half a cell", "domains": "B is A under the operation (a,−b,−c) about a cation's site of the cubic fluorite. The tetragonal pattern is the oxygen columns' alternating shift along a.", "route": "As the wall moves, each oxygen stays within its own tetrahedron of cations.", "method": "Plane-wave PAW DFT at 0 K, with no applied field and no zero-point energy, in our DFT code, whose builds are named with the runs below. The main method is r²SCAN+rVV10, on whose forces the structures were relaxed. The periodic cell has 180 sites and two walls, and is 55 Å long. Its first two vectors are the single domain's, and its third was free. The two domains were joined at a plane and relaxed, from 1 start. The learned potential PET-MAD then relaxed 15 shaken or shifted copies of one wall, and found no other low form that passed our tests. The step is a climbing elastic band of 7 images, on which one wall moves by 3.64 Å to its next like place, everywhere at once. PET-MAD relaxed 6 starting paths, and DFT 2 of them, with steps that the potential proposed. For those starts and steps, a rough term for long-range electric fields was added to the potential. All that was done again in r²SCAN and PBEsol, each from its own relaxed crystal. The values in LDA and HSE06 are single points on the main method's structures, stretched to each one's own lattice, which tend to agree better than separate relaxations would. Our DFT code's energies are on a 4×3×1 k-mesh through Γ, where the relaxations had it shifted, at a cutoff of 540 eV (510 in HSE06). Its search for lower electronic states was on for each of those points, which were closed shells, without spin. A real wall moves far more easily, by small nuclei and with the help of heat.", "numerical_checks": "In a few early wurtzites and PbTiO₃, VASP's wall energies and barriers on the same structures lay within 3% of these. In 19 walls a search three times as wide changed no energy by over 0.1%, and lowered no barrier by over 3.4 mJ/m² (7%). In short cells of 17 wurtzites and PbTiO₃ the RPA's wall energies lay 3 to 14% over r²SCAN's, and its barriers within 9%. In AgI, CuI and CuBr its energies were 25 to 290% higher, and its barriers up to 41%. In nine fluorites its energies lay within 3%, but for the Pbca wall's, which were about 10 mJ/m² (35 to 71%) lower, and its barriers were up to 54% higher. In longer cells GaN's values moved by under 1%, and the energy and barrier of PbTiO₃'s 90° wall by 1.5 and 11%.", "series": ["Domain walls in Zr₀.₇₅Hf₀.₂₅O₂ (ordered, with one Hf in each 12-atom cell), on its own relaxed lattice, changing the wall", "The 180° wall on (110), with the tetragonal pattern kept and the polar layers shifted by half a cell, moving so that each oxygen stays within its own tetrahedron of cations, in crystals of the fluorite family on their own lattices, changing the crystal"], "lab_check": "No measured wall energy, barrier or binding energy was found for HfO₂ or ZrO₂, so these values are unchecked. Of the first twelve 180° walls calculated in Hf₀.₅Zr₀.₅O₂, the main method's lowest is the one that is locally Pbca, which is the one that has been imaged (PMC8814215). That is a weak test, since earlier calculations agree. A preprint's line scans find more La at two of HfO₂'s walls than in the domains (arXiv:2603.15041), and our mark, set beforehand, was that La paired with a vacancy binds by over 0.05 eV at more than half of the walls. It does so at four of the six that were calculated, one of them by only 0.07 eV, and the other two give no binding, since the vacancy hops. That too is weak, as it tests only a sign, and our rule for telling a hop was settled after those runs.", "doubts": ["In r²SCAN: The cell's two walls aren't alike, so the energy rests on their mean, while the step is one's.", "Some of these results are doubtful; see the notes after them."], "wall_energy_mJ_per_m2": {"r²SCAN+rVV10": 366.7, "r²SCAN": 335.1, "PBEsol": 347.3, "LDA": 378.9, "HSE06": 322.3}, "barrier_to_one_step_mJ_per_m2": {"r²SCAN+rVV10": 22.2, "r²SCAN": 18.9, "PBEsol": 23.0, "LDA": 29.4, "HSE06": 17.7}, "agreement": "The methods agree on the sign of the wall's energy, and span 15% of the largest value. The methods agree on the sign of the barrier, and span 40% of the largest value.", "frame": "The wall lies in the xy plane, with the domain A above it and B below, and a step moves it upwards, so that B grows. From the non-polar parent, A's cations are shifted against its anions towards +x, and B's towards −x, and at a 90° wall both towards +z as well. A row is a line of atoms along x.", "in_r²SCAN+rVV10": {"single_domain": {"lattice_Å": {"a": 5.261, "b": 5.05, "c": 5.073}, "change_of_polarisation_as_the_wall_passes_by_Berry_phases_µC_per_cm2": 107.8}, "expansion_across_the_wall_pm": 7, "offset_of_A's_cation_lattice_from_B's_along_x_and_y_pm": [1, -8], "rows_across_the_wall": {"columns": "element, height above the wall (Å), shift along x (Å) from the middle of its four cations in the cubic parent", "rows": ["O -8.4 0.542", "O -8.4 0.014", "O -6.6 0.007", "O -6.6 0.541", "O -4.8 0.450", "O -4.8 0.005", "O -2.9 0.027", "O -2.9 0.452", "O -1.1 0.172", "O -1.1 0.020", "O 0.7 -0.102", "O 0.7 -0.007", "O 2.5 -0.049", "O 2.5 -0.428", "O 4.3 -0.425", "O 4.3 -0.003", "O 6.2 -0.007", "O 6.2 -0.532", "O 8.0 -0.535", "O 8.0 -0.015"]}, "bonds_and_charges": {"about": "An ion's neighbours are the counter-ions within 1.27 times the mean of its three shortest bonds.", "in_a_domain": {"Zr": {"ions_by_number_of_neighbours": {"7": 3}, "shortest_mean_longest_bond_Å": [2.033, 2.16, 2.258], "least_and_most_Bader_charge": [2.69, 2.69]}, "O": {"least_and_most_Bader_charge": [-1.36, -1.34]}, "Hf": {"ions_by_number_of_neighbours": {"7": 1}, "shortest_mean_longest_bond_Å": [2.031, 2.144, 2.231], "least_and_most_Bader_charge": [2.73, 2.73]}}, "within_2.9_Å_of_the_wall": {"Zr": {"ions_by_number_of_neighbours": {"7": 4, "8": 1}, "shortest_mean_longest_bond_Å": [2.031, 2.189, 2.525], "least_and_most_Bader_charge": [2.69, 2.7]}, "O": {"least_and_most_Bader_charge": [-1.38, -1.31]}, "Hf": {"ions_by_number_of_neighbours": {"8": 1}, "shortest_mean_longest_bond_Å": [2.058, 2.219, 2.445], "least_and_most_Bader_charge": [2.74, 2.74]}}, "the_same_at_the_top_of_the_step": {"Zr": {"ions_by_number_of_neighbours": {"7": 6}, "shortest_mean_longest_bond_Å": [2.028, 2.178, 2.429], "least_and_most_Bader_charge": [2.69, 2.7]}, "O": {"least_and_most_Bader_charge": [-1.38, -1.32]}, "Hf": {"ions_by_number_of_neighbours": {"7": 2}, "shortest_mean_longest_bond_Å": [2.023, 2.169, 2.383], "least_and_most_Bader_charge": [2.72, 2.74]}}}, "step": {"wall's_area_in_the_cell_Å2": 37.0, "images'_energies_meV": [0, 10, 27, 45, 51, 44, 25, 8, 0], "share_of_the_step's_dipole_by_formal_charges": [0.0, 0.13, 0.25, 0.37, 0.49, 0.62, 0.74, 0.87, 1.0], "furthest_move": "O, by 0.64 Å", "order": "The cell's 3 moving rows go partly out of step.", "field_that_would_tilt_every_image_below_the_start_to_first_order_MV_per_cm": 1.4}}, "in_r²SCAN": {"lattice_Å": {"a": 5.276, "b": 5.061, "c": 5.087}, "change_of_polarisation_as_the_wall_passes_by_Berry_phases_µC_per_cm2": 103.6}, "in_PBEsol": {"lattice_Å": {"a": 5.249, "b": 5.042, "c": 5.063}, "change_of_polarisation_as_the_wall_passes_by_Berry_phases_µC_per_cm2": 108.9}, "band_edges": {"about": "On the k-mesh, with the potentials lined up in the middles of the domains.", "r²SCAN+rVV10": {"gap_of_a_single_domain_eV": 4.481, "gap_of_the_cell_with_walls_eV": 4.397, "shifts_of_its_valence_and_conduction_edges_eV": [0.07, -0.01]}, "HSE06": {"gap_of_a_single_domain_eV": 5.6, "gap_of_the_cell_with_walls_eV": 5.517, "shifts_of_its_valence_and_conduction_edges_eV": [0.08, 0.0]}}, "structure_in_r²SCAN+rVV10": {"about": "The atoms within 5.5 Å of the plane where the domains were joined, in Å.", "cell": [[5.073, 0.0, 0.0], [0.0, 7.292, 0.0], [0.192, -1.532, 54.789]], "atoms": ["Zr 2.551 5.454 -4.739", "Zr 2.570 1.700 -4.590", "O 1.736 3.461 -5.173", "O 4.289 4.280 -4.440", "O 1.285 7.316 -4.320", "O 3.827 7.114 -4.548", "Hf 0.000 0.270 -2.688", "Zr 0.059 3.807 -2.642", "O 1.321 2.113 -2.681", "O 3.854 1.904 -2.947", "O 1.783 5.002 -2.929", "O 4.281 5.746 -2.252", "Zr 2.541 1.977 -0.922", "Zr 2.639 5.595 -1.002", "O 1.472 -0.035 -1.265", "O 3.943 0.453 -0.775", "O 1.319 3.978 -0.672", "O 3.871 3.582 -1.042", "Hf -0.010 3.847 0.903", "Zr -0.112 0.220 1.018", "O 1.120 5.863 1.169", "O 3.727 5.407 0.764", "O 1.215 1.828 0.675", "O 3.746 2.258 1.061", "Zr 2.513 5.582 2.688", "Zr 2.460 2.030 2.642", "O 1.172 3.714 2.653", "O 3.721 3.942 2.946", "O 0.773 0.762 2.936", "O 3.326 0.097 2.245", "Hf -0.024 0.374 4.751", "Zr -0.053 4.124 4.589", "O 0.797 2.349 5.132", "O 3.347 1.553 4.420", "O 1.228 5.792 4.338", "O 3.777 6.026 4.562"]}, "notes_on_the_results": {"doubts": ["In r²SCAN+rVV10: The cell's two walls aren't alike, so the energy rests on their mean, while the step is one's.", "In PBEsol: The cell's two walls aren't alike, so the energy rests on their mean, while the step is one's."]}, "run_times": ["r²SCAN+rVV10 relaxation of the unit cell in our DFT code, with starts or steps proposed by the learned potential PET-MAD, and its Berry phases (12 atoms): 59 s on 8 vCPUs (AMD EPYC).", "r²SCAN+rVV10 relaxations and elastic bands of a clean wall in our DFT code, with starts or steps proposed by the learned potential PET-MAD and a rough term for long-range fields (180 atoms): 8,490 s on 16 vCPUs (Intel Xeon 6975P-C).", "r²SCAN+rVV10 single points in our DFT code, with a search for lower electronic states (180 atoms): 1,275 s on 16 vCPUs (AMD EPYC).", "LDA relaxation of the unit cell in our DFT code, with starts or steps proposed by the learned potential PET-MAD, and its Berry phases (12 atoms): 176 s on 8 vCPUs (Intel Xeon).", "LDA single points in our DFT code, with a search for lower electronic states (180 atoms): 297 s on 16 vCPUs (AMD EPYC).", "HSE06 relaxation of the unit cell in our DFT code, with starts or steps proposed by the learned potential PET-MAD (12 atoms): 83 s on 8 vCPUs (Intel Xeon).", "HSE06 single points in our DFT code, with a search for lower electronic states (180 atoms): 171 s on one H100.", "r²SCAN relaxation of the unit cell in our DFT code, with starts or steps proposed by the learned potential PET-MAD, and its Berry phases (12 atoms): 52 s on 8 vCPUs (AMD EPYC).", "r²SCAN relaxations and elastic bands of a clean wall in our DFT code, with starts or steps proposed by the learned potential PET-MAD and a rough term for long-range fields (180 atoms): 4,962 s on 16 vCPUs (Intel Xeon).", "r²SCAN single points in our DFT code, with a search for lower electronic states (180 atoms): 1,478 s on 16 vCPUs (Intel Xeon).", "PBEsol relaxation of the unit cell in our DFT code, with starts or steps proposed by the learned potential PET-MAD, and its Berry phases (12 atoms): 159 s on 8 vCPUs (Intel Xeon).", "PBEsol relaxations and elastic bands of a clean wall in our DFT code, with starts or steps proposed by the learned potential PET-MAD and a rough term for long-range fields (180 atoms): 3,548 s on 16 vCPUs (AMD EPYC).", "PBEsol single points in our DFT code, with a search for lower electronic states (180 atoms): 338 s on 16 vCPUs (Intel Xeon)."]}